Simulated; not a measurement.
{"formula": "Hf2ZrNiPd3As4", "space_group": "Pm", "property": "orbital make-up of the electronic states", "method": {"name": "r²SCAN, with Löwdin's projections of the states", "program": "our DFT code", "known_error": "In our tests on 61 crystals, our DFT code and VASP agreed within 0.05 eV on a centre and 1 point on a share nine times in ten, but another choice of orbitals often changes a share by 10 to 60% of itself, and typically moves a centre by 0.1 eV, or by 0.3 for an early metal's d and 0.7 for a metal's p."}, "notes": ["Our DFT code projects the states on free atoms' orbitals, made orthogonal by Löwdin's method, and our own script averages over energy, so counts and shares are approximate.", "A shell's centre is the mean energy of the middle 80% of its filled states, over all its element's atoms, and its marks are the means around their 10% and 90% points. Its count includes its share of the bonds, so a formally empty shell has one too.", "Energies are from the Fermi level, and states are counted down to −12 eV, or −17 for Hf 5d, Zr 4d, As 4s and As 4p. A shell may have gaps between its marks, so its centre is a mean and needn't be a level. Weight in a distant band can pull a mark far out, and the centre too.", "Densities of states are of both spins, and are converged to about 5%, except beside narrow peaks and in dips. Those at the Fermi level are averaged over about 0.1 eV, so beside a steep edge they take in its tail.", "The rest of the states lies in shells that aren't named, such as most elements' outer s, or in no orbital, as between the atoms. Most metals' empty p shells aren't projected on, so their neighbours' counts and shares take in part of that weight.", "These states are calculated without spin–orbit coupling, which would split Hf 5d."], "structure": {"cell": {"a": 6.56, "b": 3.882, "c": 7.589, "beta": 90.13}, "sites": [["Hf", "1a", 0, 0, 0], ["Hf", "1a", 0.4947, 0, 0.8733], ["Zr", "1b", 0.5731, 0.5, 0.4927], ["Ni", "1b", 0.6656, 0.5, 0.1231], ["Pd", "1a", 0.4095, 0, 0.2411], ["Pd", "1a", 0.8875, 0, 0.616], ["Pd", "1b", 0.1844, 0.5, 0.7416], ["As", "1a", 0.2851, 0, 0.5537], ["As", "1a", 0.8008, 0, 0.2939], ["As", "1b", 0.2768, 0.5, 0.0674], ["As", "1b", 0.7789, 0.5, 0.8221]], "relaxed_in": "r²SCAN", "starting_structure": "a calculated one from the Open Quantum Materials Database"}, "values": {"filled_shells": {"Hf 5d": {"electrons_per_atom": 3.1, "centre_eV": -3.27, "lower_mark_eV": null, "upper_mark_eV": -0.8}, "Zr 4d": {"electrons_per_atom": 3.0, "centre_eV": -3.04, "lower_mark_eV": -7.6, "upper_mark_eV": -0.8}, "Ni 3d": {"electrons_per_atom": 8.9, "centre_eV": -2.06, "lower_mark_eV": -3.8, "upper_mark_eV": -0.9}, "Pd 4d": {"electrons_per_atom": 9.2, "centre_eV": -3.79, "lower_mark_eV": -5.6, "upper_mark_eV": -1.8}, "As 4s": {"electrons_per_atom": 1.5, "centre_eV": -12.16, "lower_mark_eV": -13.1, "upper_mark_eV": -7.6}, "As 4p": {"electrons_per_atom": 3.7, "centre_eV": -4.26, "lower_mark_eV": -6.5, "upper_mark_eV": -1.3}}, "states_at_the_fermi_level_per_eV_per_atom": 0.089, "mean_states_per_eV_per_atom_in_ranges_from_the_fermi_level": {"−1.5 to 0 eV": 0.53, "−0.3 to 0 eV": 0.13, "0 to 0.3 eV": 0.18, "0 to 1.5 eV": 0.47}, "shares_at_the_fermi_level_percent": {"Hf 5d": 30, "As 4p": 22, "Pd 4d": 16, "Ni 3d": 13, "Zr 4d": 12, "As 4s": 1, "the rest": 5}, "states_at_the_fermi_level_per_eV_per_atom_of_its_element": {"Hf 5d": 0.15, "Zr 4d": 0.12, "Ni 3d": 0.13, "Pd 4d": 0.052, "As 4s": 0.003, "As 4p": 0.053}}, "ground_state": {"method": "r²SCAN", "program": "our DFT code", "energy_above_hull_meV_per_atom": 18, "magnetic_order": "none"}, "notes_on_the_results": {"notes": ["Part of Hf 5d lies far down, among the s bands, which pull its lower mark down to −8.6 eV, so that isn't given as a value.", "Within 1.5 eV of the Fermi level the density of states, per eV and atom and averaged over about 0.1 eV, is highest (1.03) at −0.85 eV. Within 1.5 eV of the Fermi level it is lowest (0.084) at −0.05 eV."]}, "run_times": {"this_property": ["Our DFT code, r²SCAN single point with density of states (11 atoms, 270 k-points, 1,530-point k-mesh for the density of states): 2.5 min on 16 vCPUs (Intel Xeon)."]}}